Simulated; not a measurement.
{"formula": "CoNi5Zn6", "space_group": "Cmmm", "property": "plasma frequency and Fermi velocity", "method": {"name": "r²SCAN", "program": "The DFT code and BoltzTraP2 26.3.1", "known_error": "In our tests on 28 metals, its plasma frequencies missed the measured ones by 13% in the median and were mostly too high, most of all in the magnets Fe and FeSn, at 1.7 and 2.6 times the measured."}, "notes": ["BoltzTraP2 interpolated the bands from 2244 irreducible k-points. The sums over the Fermi surface are at 300 K, without spin–orbit coupling. The plasma frequency is Drude's, unscreened. All electrons are taken to have one mean free path λ, which isn't calculated. Correlations that make electrons heavier are left out.", "These are the figures of the magnetic order that is given, and can change much with that order.", "The remaining notes are on the crystal's structure and ground state.", "r²SCAN puts the magnetic metals Cr, Fe and Co too low in energy beside many of their compounds, so one that has been made can seem unstable, most of all where that element is among its competing phases.", "r²SCAN can give a metal moments that are too large, or that the real one lacks, and can choose the wrong order."], "values": {"plasma_frequency_eV": 4.53, "rms_fermi_velocity_1e5_m_per_s": 5.58, "resistivity_times_mean_free_path_1e-16_ohm_m2": 14.2, "lowest_plasma_frequency_eV": 3.64, "highest_plasma_frequency_eV": 5.38, "resistivity_times_mean_free_path_along_best_axis_1e-16_ohm_m2": 9.81, "resistivity_times_mean_free_path_along_worst_axis_1e-16_ohm_m2": 22.0}, "structure": {"cell": {"a": 3.894, "b": 11.691, "c": 6.121}, "sites": [["Co", "2a", 0, 0, 0], ["Ni", "2d", 0, 0, 0.5], ["Ni", "4i", 0, 0.3326, 0], ["Ni", "4j", 0, 0.3332, 0.5], ["Zn", "4l", 0, 0.5, 0.2501], ["Zn", "8n", 0, 0.1669, 0.2502]], "relaxed_in": "r²SCAN", "starting_structure": "a calculated one from the Alexandria database"}, "ground_state": {"method": "r²SCAN", "program": "dft", "energy_above_hull_meV_per_atom": 26, "magnetic_order": "antiferromagnetic"}, "notes_on_the_results": {"notes": ["The plasma frequency is 5.38 eV along c, 4.39 along a and 3.64 along b, with a root mean square of 4.53. On their own k-mesh, these sums have 0.29 states per eV and atom at the Fermi level.", "The resistivity times λ is 9.81 × 10⁻¹⁶ Ω m² along c, 15.8 along a and 22.0 along b, with a harmonic mean of 14.2."]}, "run_times": {"this_property": ["r²SCAN single point with band energies, 23 runs (24 atoms, 324 k-points, spin-polarised): from 45 s (bands at 60 k-points) to 2.3 min (bands at 280 k-points) on 16 vCPUs (AMD EPYC), summing to 40 min.", "BoltzTraP2, band interpolation and Boltzmann transport, 5 runs (24 atoms): from 9 s (26 bands, 60 irreducible k-points) to 52 s (30 bands, 2,244 irreducible k-points) on 4 vCPUs (AMD EPYC), summing to 1.8 min.", "Together these used 11 vCPU-hours."]}}